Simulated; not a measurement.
{"formula": "Ba3CoSn2O9", "space_group": "P-3m1", "property": "relaxed structure and formation energy", "method": {"name": "r²SCAN+U (U = 2.3 eV on Co)", "program": "dft", "known_error": "On oxides and halides with a U in our tests, it missed measured formation enthalpies by 0.03 eV per atom and volumes by 1% on average. Its competing phases and elements may have used any of our builds. Put on one zero, their energies agreed within 0.13 meV per atom in nine of ten, but about one magnetic run in fifty ended in another state."}, "notes": ["A learned potential took the relaxation's first steps, and DFT finished it. No distortion of lower symmetry was looked for, except any that an order of spins or orbitals brings, so the crystal may be unstable against one.", "The values with spin–orbit coupling rest on a further run, with no atom moved and the spins started along c. All the others leave it out.", "The hull is built from a list of measured and predicted phases of these elements, in the same method. Most of those were relaxed by a learned potential and then loosely by DFT, which in a few left the potential's cell as it was.", "The energies of the metals with a U, and of O₂, F₂ and Cl₂, each have a shift that is fitted to measured formation enthalpies.", "A label such as Ba1 counts that element's sites, in the structure's order.", "The formation energy is relative to bcc Ba, Co's fitted energy, grey Sn and O₂'s fitted energy.", "Our list of phases has no other structure of this formula, so none was compared.", "Its gap is called direct or indirect in the zone of the magnetic cell, which is twice as large as the crystal's primitive cell and folds its bands.", "In our tests on oxides, the gap in r²SCAN with a U missed measured ones by 0.5 eV on average, and was about as often too wide as too narrow.", "r²SCAN+U can choose the wrong magnetic order, or give one to a crystal that really has none."], "caution": "Some of these results are doubtful; see the notes after them.", "values": {"formation_energy_eV_per_atom": -2.26, "energy_above_hull_meV_per_atom": 93, "band_gap_eV": 0.64, "gap_is_direct": false, "least_direct_gap_eV": 0.67, "density_g_per_cm3": 6.95, "volume_Å3_per_atom": 13.57, "magnetic_order": "antiferromagnetic", "kind_of_order_is_decided_in_this_method": false, "net_moment_μB_per_formula_unit": 0.0, "formation_energy_with_spin_orbit_eV_per_atom": -2.257, "band_gap_with_spin_orbit_eV": 0.63, "dimensions_of_bonding": 3, "is_polar": false, "nearest_neighbours_Å": {"Co–O": 1.99, "Sn–O": 2.05, "Ba–O": 2.85}, "neighbours": {"Ba1": "12 O (6 at 2.88 and 6 at 2.89 Å) [BaO₁₂ cuboctahedron]", "Ba2": "12 O (3 at 2.85, 6 at 2.88 and 3 at 2.92 Å) [BaO₁₂ cuboctahedron]", "Co": "6 O at 1.99 Å [CoO₆ octahedron]", "Sn": "6 O (3 at 2.05 and 3 at 2.08 Å) [SnO₆ octahedron]", "O1": "2 Sn at 2.05 Å (180° apart) and 4 Ba (2 at 2.88 and 2 at 2.92 Å)", "O2": "1 Co at 1.99 Å, 1 Sn at 2.08 Å (Co–O–Sn 180°) and 4 Ba (1 at 2.85, 2 at 2.88 and 1 at 2.89 Å)"}, "shortest_distances_of_other_pairs_Å": {"Ba–Sn": 3.47, "Ba–Co": 3.52}, "lowest_mixture_of_other_formulas": [{"formula": "BaSnO3", "space_group": "Pm-3m", "share_of_atoms": 0.667, "formation_energy_eV_per_atom": -2.552, "structure_is_from": "the Materials Project"}, {"formula": "BaCoO3", "space_group": "P6_3/mmc", "share_of_atoms": 0.333, "formation_energy_eV_per_atom": -1.956, "structure_is_from": "the Materials Project"}], "energy_above_that_mixture_meV_per_atom": 93}, "structure": {"cell": {"a": 5.767, "c": 7.069}, "sites": [["Ba", "1a", 0, 0, 0], ["Ba", "2d", "1/3", "2/3", 0.3385], ["Co", "1b", 0, 0, 0.5], ["Sn", "2d", "1/3", "2/3", 0.8301], ["O", "3e", 0.5, 0, 0], ["O", "6i", 0.1628, 0.8372, 0.6615]], "relaxed_in": "r²SCAN+U (U = 2.3 eV on Co)", "before_relaxation": {"source": "a calculated one from the Alexandria database", "space_group": "P-3m1", "cell": {"a": 5.845, "c": 7.162}, "sites": [["Ba", "1a", 0, 0, 0], ["Ba", "2d", "1/3", "2/3", 0.3384], ["Co", "1b", 0, 0, 0.5], ["Sn", "2d", "1/3", "2/3", 0.8296], ["O", "3e", 0.5, 0, 0], ["O", "6i", 0.1625, 0.8375, 0.6619]]}}, "notes_on_the_results": {"notes": ["Through its 12 O, Ba1 shares faces with 6 Ba, 2 Co and 6 Sn, and corners with 12 Ba. Through its 12 O, Ba2 shares faces with 6 Ba, 3 Co and 5 Sn, and corners with 12 Ba. Through its 6 O, Co shares faces with 8 Ba, and corners with 6 Sn. Through its 6 O, Sn shares faces with 8 Ba, and corners with 3 Co and 3 Sn (Sn–O–Sn 180°).", "A non-collinear magnetic order, of which none was calculated, is likely to be lower.", "Occupations of the d shells' natural orbitals, out of 1 for each spin, with U = 2.3 eV on Co: Co, majority 1.00 × 3, 0.99 × 2 and minority 0.46, 0.45, 0.30 × 3."]}, "run_times": {"relaxation_and_ground_state": ["The learned potential PET-OMat, first guess at the structure, which DFT may not use (15 atoms): 11 s on 4 vCPUs (AMD EPYC).", "r²SCAN+U single point, 10 runs: from 8 s (15 atoms, 72 k-points, light settings) to 29 s (15 atoms, 4×4×4 k-mesh, spin-polarised) on 4 vCPUs (AMD EPYC), summing to 3.1 min.", "r²SCAN+U single point, 5 runs (spin-polarised): from 11 s (15 atoms, 243 k-points) to 28 s (30 atoms, 96 k-points) on 16 vCPUs (AMD EPYC), summing to 77 s.", "r²SCAN+U search for the lowest filling of the orbitals (15 atoms, 18 k-points, spin-polarised, light settings): 1.7 min on 4 vCPUs (AMD EPYC).", "r²SCAN+U relaxation, 2 runs (spin-polarised, 5 steps): 15 s (15 atoms, 100 k-points) and 32 s (30 atoms, 48 k-points) on 16 vCPUs (AMD EPYC).", "r²SCAN+U single point with band energies, 3 runs (30 atoms, spin-polarised): from 21 s (36 k-points, bands at 13 k-points) to 75 s (96 k-points, bands at 118 k-points) on 16 vCPUs (AMD EPYC), summing to 2.0 min.", "r²SCAN+U+SOC single point with band energies (30 atoms, 36 k-points, bands at 13 k-points): 68 s on 16 vCPUs (AMD EPYC).", "Together these used 1.7 vCPU-hours."]}}